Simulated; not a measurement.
{"formula": "LaScC", "space_group": "Pmmn", "property": "magnetic ground state among collinear orders", "method": {"name": "r²SCAN+rVV10", "program": "dft", "known_error": "On metals with no moment on V to Ni or in an f shell in our tests, it told rightly whether a magnet has a net moment or is an antiferromagnet in 4 of 7, gave moments to 7 of 18 that have no magnetic order, and made weak magnets' moments several times too large. Its competing phases and elements may have used any of our builds. Put on one zero, their energies agreed within 0.13 meV per atom in nine of ten, but about one magnetic run in fifty ended in another state."}, "notes": ["The moments are spins alone, and a site's is that within a sphere whose radius is about 0.4 of its atom's shortest bond.", "This is the lowest state found from 23 collinear starts."], "structure": {"origin_choice": 2, "cell": {"a": 3.547, "b": 4.601, "c": 8.511}, "sites": [["La", "2a", 0.25, 0.25, 0.182], ["Sc", "2a", 0.25, 0.25, 0.5714], ["C", "2b", 0.25, 0.75, 0.6061]], "relaxed_in": "r²SCAN+rVV10", "starting_structure": "a calculated one from the Alexandria database"}, "values": {"magnetic_order": "antiferromagnetic", "kind_of_order_is_decided_in_this_method": true, "net_moment_μB_per_formula_unit": 0.0, "site_moments_μB": {"La": [0.02, -0.02], "Sc": [0.05, -0.05]}}, "ground_state": {"method": "r²SCAN+rVV10", "program": "dft", "energy_above_hull_meV_per_atom": null}, "notes_on_the_results": {"notes": ["The spin density's absolute value adds up to 0.48 μB per formula unit, and the moments within atomic spheres, without their signs, to 0.07. Before it's relaxed, this state lies 2.8 meV per atom below the one without spin, and 2.7 on a finer k-mesh. Another pattern of the spins is too close in energy to rank, so the pattern is in doubt, and with it the bands near the Fermi level. DFT often gives a metal weak moments that the real one lacks, so this one's may not be real.", "The energy above the hull has no value, since the competing phases weren't searched for spins that no one atom holds, which could lower them too. The crystal's state without spin lies at least 50 meV per atom above the hull, by our list of measured and predicted phases in the same method, and perhaps much more."]}}